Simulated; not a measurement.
{"formula": "PdAl3", "space_group": "P2_1/m", "property": "plasma frequency and Fermi velocity", "method": {"name": "r²SCAN", "program": "The DFT code and BoltzTraP2 26.3.1", "known_error": "In our tests on 28 metals, its plasma frequencies missed the measured ones by 13% in the median and were mostly too high, most of all in the magnets Fe and FeSn, at 1.7 and 2.6 times the measured."}, "notes": ["BoltzTraP2 interpolated the bands from 3450 irreducible k-points. The sums over the Fermi surface are at 300 K, without spin–orbit coupling. The plasma frequency is Drude's, unscreened. All electrons are taken to have one mean free path λ, which isn't calculated. Correlations that make electrons heavier are left out."], "caution": "The crystal's structure or ground state is in some doubt; see the notes after the results.", "structure": {"cell": {"a": 3.192, "b": 8.291, "c": 4.956, "beta": 107.72}, "sites": [["Pd", "2e", 0.2339, 0.25, 0.4764], ["Al", "2e", 0.9501, 0.25, 0.9174], ["Al", "4f", 0.3627, 0.5345, 0.7319]], "relaxed_in": "r²SCAN", "starting_structure": "a calculated one from the Alexandria database"}, "values": {"plasma_frequency_eV": 5.37, "rms_fermi_velocity_1e5_m_per_s": 7.89, "resistivity_times_mean_free_path_1e-16_ohm_m2": 14.8, "lowest_plasma_frequency_eV": 4.24, "highest_plasma_frequency_eV": 6.77, "resistivity_times_mean_free_path_along_best_axis_1e-16_ohm_m2": 9.77, "resistivity_times_mean_free_path_along_worst_axis_1e-16_ohm_m2": 20.0}, "ground_state": {"method": "r²SCAN", "program": "dft", "energy_above_hull_meV_per_atom": 46, "magnetic_order": "none"}, "notes_on_the_results": {"notes": ["The plasma frequency is 6.77 eV at 7° from the normal to the bc plane, 4.77 along b and 4.24 at 7° from c, with a root mean square of 5.37. On their own k-mesh, these sums have 0.28 states per eV and atom at the Fermi level.", "The resistivity times λ is 9.77 × 10⁻¹⁶ Ω m² at 4° from the normal to the bc plane, 19.8 along b and 20.0 at 4° from c, with a harmonic mean of 14.8.", "The remaining notes are on the crystal's structure and ground state.", "Another structure of this formula, one built by analogy with a form of NiAl₃, in space group Pnma, lies 20 meV per atom below the crystal."]}, "run_times": {"this_property": ["r²SCAN single point with band energies, 8 runs (8 atoms, 384 k-points): from 7 s (bands at 178 k-points) to 18 s (bands at 1,725 k-points) on 16 vCPUs (AMD EPYC), summing to 91 s.", "BoltzTraP2, band interpolation and Boltzmann transport, 3 runs (8 atoms, 5 bands): from 10 s (178 irreducible k-points) to 21 s (1,270 irreducible k-points) on 4 vCPUs, summing to 47 s.", "BoltzTraP2, band interpolation and Boltzmann transport (8 atoms, 5 bands, 3,450 irreducible k-points): 46 s on 32 vCPUs (AMD EPYC).", "Together these used 52 vCPU-minutes."]}}